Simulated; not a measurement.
{"formula": "CaTi2O5", "space_group": "Cmcm", "property": "refractive index and optical absorption", "method": {"name": "r²SCAN by independent particles, moved to HSE06's gap, without excitons, local fields, phonons or spin–orbit coupling", "program": "dft", "known_error": "In our tests on 54 crystals with direct gaps over 1.2 eV, it missed the refractive index measured below the gap by 3% on average, while Abbe numbers were about a quarter too high, and absorption near the edge was often only half the measured."}, "notes": ["The onsets share the error of HSE06's gap. In our tests on 35 oxides of early transition metals to which it gave over 4 eV, HSE06's gap was always wider than the measured one, mostly an edge of absorption, by 1.0 eV on average.", "The remaining notes are on the crystal's structure and ground state.", "In a wide-gap oxide of Ti, V, Nb, Ta, Mo or W, the gap in r²SCAN is typically 0 to 15% below the measured edge of absorption, by our tests."], "structure": {"cell": {"a": 3.769, "b": 11.017, "c": 11.428}, "sites": [["Ca", "4c", 0, 0.095, 0.25], ["Ti", "8f", 0, 0.2065, 0.5973], ["O", "4c", 0, 0.7126, 0.25], ["O", "8f", 0, 0.0567, 0.6201], ["O", "8f", 0, 0.2378, 0.0758]], "relaxed_in": "r²SCAN", "starting_structure": "a calculated one from the Materials Project"}, "values": {"refractive_index_at_long_wavelengths": 1.86, "electronic_permittivity": 3.45, "refractive_index_at_589_nm": 1.89, "refractive_index_at_589_nm_by_polarisation": {"along a": 1.82, "along b": 2.01, "along c": 1.84}, "birefringence_at_long_wavelengths": 0.177, "birefringence_at_589_nm": 0.183, "abbe_number": 34, "onset_of_direct_absorption_at_1_per_μm_eV": 4.77, "onset_above_band_gap_eV": 0.08, "onset_of_direct_absorption_at_10_per_μm_eV": 5.93, "direct_absorption_at_589_nm_per_μm": 0, "efficiency_of_an_ideal_solar_cell_0.5_μm_thick_by_direct_absorption_percent": 0.0}, "ground_state": {"method": "r²SCAN", "program": "dft", "energy_above_hull_meV_per_atom": 108, "magnetic_order": "none"}, "notes_on_the_results": {"notes": ["Every transition is moved up by 1.32 eV, which makes the least direct gap 4.73 eV, as in HSE06. The band gap in HSE06 is 4.69 eV, and without phonons nothing is absorbed between the two.", "The transition across r²SCAN's least direct gap, at Γ, is weak: its Kane energy 2|p|²/m is 0.29 eV, as a mean over polarisations (0.86 along a, 0.00 along b and 0.00 along c). The first transition at that point whose mean Kane energy is 1 eV or more lies 2.64 eV higher.", "Some polarisation reaches 1 per μm at 4.73 eV, and at 5.25 eV all of them do, a spread of 0.52 eV. By axis, it is first reached at 4.73 eV along a, 5.25 eV along b and 5.15 eV along c.", "Up to 12 eV, the mean ε₂, smoothed, has peaks of 0.55 at 5.4 eV, 6.0 at 8.0 eV and 6.9 at 9.4 eV.", "The remaining notes are on the crystal's structure and ground state.", "The crystal lies 108 meV per atom above another structure of this formula, one built by analogy with a form of CaGe₂O₅, in space group Pbam."]}, "run_times": {"this_property": ["HSE06 single point with band energies (16 atoms, 24 k-points, bands at 3 k-points): 16 s on 16 vCPUs (AMD EPYC).", "r²SCAN single point with independent-particle optics, 2 runs (16 atoms, 80 k-points): 19 s (1 k-point for the optics, 57 empty bands) and 5.7 min (81 empty bands) on 4 vCPUs (AMD EPYC).", "Together these used 28 vCPU-minutes."]}}